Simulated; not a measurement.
{"formula": "RbYO2", "space_group": "R-3m", "property": "point defect", "of": {"defect": "Y vacancy"}, "method": {"name": "r²SCAN supercell at one k-point, searched from several starting structures in PBEsol, corrected for its size, and set against HSE06's band edges", "program": "VASP 6.6.1, with our DFT code for the band edges and the permittivity, and pydefect 0.10.1 for the correction", "known_error": "This sort of defect wasn't checked systematically, but donors' levels deeper than 0.1 eV were 0.4 eV from measured ones on average, and anion vacancies' 0.6 eV, and localised holes were up to 0.8 eV too deep; formation energies were 0.5 eV off for Schottky and Frenkel pairs, nearly all in halides, and a like calculation of neutral oxygen vacancies was 0.8 eV off."}, "notes": ["Charges from +3 to −3 were calculated, in a supercell of 48 atoms whose images lie 9.7 Å apart. There, at one mean-value k-point, away from Γ, VASP relaxed 49 defect structures with PBEsol, and then, with r²SCAN, the best at each charge that the defect held. A relaxation stops, often at its first step in the second functional, once it is predicted to gain under 4 meV more in the first or 8 meV in the second, and that gain is counted. One that runs out of steps may have up to 50 meV left. The size correction (after Kumagai and Oba) uses a static permittivity of 9.9 to 16.1 by axis.", "At a charge of −1 or above, the vacancy's holes can bond the anions around it in many ways. So further starting structures brought those anions together, or moved one towards the empty site. The most promising new structures, if any, were also relaxed in r²SCAN, and count where it finds them clearly lower. A still lower one isn't ruled out.", "The remaining notes are on the crystal's structure and ground state.", "The gap in r²SCAN is typically 20 to 30% too narrow, by our tests."], "caution": "Some of these results are doubtful; see the notes after them.", "values": {"host_band_gap_eV": 5.16, "stable_charges": null, "transition_levels": [{"charges": "-1/-2", "above_valence_band_eV": null, "below_conduction_band_eV": null}, {"charges": "-2/-3", "above_valence_band_eV": 2.09, "below_conduction_band_eV": 3.07, "kind": "hole localised at the defect"}], "formation_energy_with_fermi_level_at_valence_band_top_eV": {"+1": 4.29, "0": 5.25, "-1": null, "-2": 7.27, "-3": 9.35}, "formation_energy_with_fermi_level_in_mid_gap_eV": 1.61, "growth_for_these_energies": {"favours_the_defect": "most", "chemical_potentials_from_elements_at_0_K_eV": {"Y": -8.47}, "in_equilibrium_with": ["O₂ gas at 1000 K and 1 bar", "solid Rb₂O₂ from the Materials Project"]}, "opposite_growth": {"chemical_potentials_from_elements_at_0_K_eV": {"Y": -3.25}, "in_equilibrium_with": ["elemental Rb", "solid Y₂O₃ from the Materials Project"], "adds_to_formation_energy_eV": 5.22}, "unpaired_electrons": {"-2": 1, "-3": 0}, "capture_of_a_carrier": {"charge_before": -2, "captures": "electron", "zero_phonon_line_eV": 3.07, "relaxation_energy_eV": 1.02, "mean_phonon_energy_meV": 40, "huang_rhys_factor": 25.8, "classical_barrier_to_nonradiative_capture_eV": 1.03, "emission_peak_if_radiative_eV": 2.05, "emission_width_at_300_K_eV": 0.59}}, "structure": {"cell": {"a": 3.482, "c": 19.517}, "sites": [["Rb", "3a", 0, 0, 0], ["Y", "3b", 0, 0, 0.5], ["O", "6c", 0, 0, 0.2253]], "relaxed_in": "r²SCAN", "starting_structure": "a calculated one from the Materials Project"}, "ground_state": {"method": "r²SCAN", "program": "our DFT code", "energy_above_hull_meV_per_atom": 0, "magnetic_order": "none"}, "notes_on_the_results": {"notes": ["Aligned by the mean electrostatic potential, HSE06's valence-band top lies 0.74 eV below r²SCAN's, and its conduction-band bottom 0.28 eV above r²SCAN's, whose gap is 4.14 eV with the supercell's settings. Unless it is said below, a deep level stays put while those edges move, so its depth changes by that edge's shift.", "The level (−1/−2) isn't given: a further hole may well be held like the one before it, but this method can't show how deeply. At the level (−2/−3) the hole is localised on a single O (one with 3 Rb and 2 Y neighbours). Its energy is taken from the orbital that it empties, in the distorted cell with that orbital filled, since r²SCAN would spread it out, and moves with the valence-band top from r²SCAN to HSE06.", "At a charge of −3, its 6 nearest O (at first 2.31 Å away) move about 0.35 Å outwards. At a charge of 0, with one unpaired electron and 67% of the atoms' spin on two O, one O atom nearby moves 2.1 Å, and then has 1 O at 1.45 Å. At a charge of +1, one O atom nearby moves 2.0 Å, into the empty site, and then has 2 O at 1.51 Å. At a charge of −2 the defect has the localised hole. 78% of its orbital is on one O, with 6% on one Rb nearby. The O's 2 bonds to Y, of 2.23 Å, lengthen by 0.19 Å, and its 3 bonds to Rb, of 2.69 to 2.89 Å, lengthen by between 0.01 and 0.05 Å.", "At a charge of −2 the defect can capture an electron from the conduction-band bottom, which frees 3.07 eV. The atoms then move, by 2.7 amu^½ Å in mass-weighted distance, and give 1.02 eV to phonons, so the emission peaks at 2.05 eV. Of that relaxation, 0.41 eV is the correction for the cell's size, mostly for the ions' polarisation beyond it. The motion and its forces are only those within the cell. By the forces that set off that motion, the phonons' mean energy is 40 meV, and so the Huang–Rhys factor is 26. That makes the band 0.47 eV wide at half its height in the cold, and 0.59 eV at 300 K. The two states' parabolas cross 1.0 eV up, which is the classical barrier to capture without light. Any error in HSE06's gap passes into these energies. Stiff modes rule the phonons' mean energy, so the Huang–Rhys factor is a lower bound. In our tests in GaN, this method's emission peaks were 0.15 to 0.9 eV too low.", "These further numbers aren't settled. States at a charge of +3, +2 and −1 aren't counted, since this method can't put a further, loosely held hole on the same footing as the trapped first one. If they are counted, then by r²SCAN's own states, at +3, +2, +1, 0, −1, −2 and −3, without the trapped one, (+3/+2) lies 0.15 eV above the valence-band top, (+2/+1) lies 0.87 eV above the valence-band top, (0/−1) lies 1.04 eV above the valence-band top and (−1/−2) lies 1.41 eV above the valence-band top.", "With the Fermi level at the conduction-band bottom, Rb on Y's site and a distant vacancy of Rb together cost 0.8 eV less, so there this vacancy may turn into such a pair. By this method a hole also traps itself in the perfect crystal, by 0.51 eV, so no more than the rest of its depth binds it to the defect. Whether a charge more positive than −1 is stable isn't known, since that turns on an energy that this method can't give.", "These numbers aren't settled, and are only for information. The charges that came out stable are +1, 0, −2 and −3. With the Fermi level at the valence-band top, the formation energy came out at 7.02 eV or less at a charge of −1. A bound isn't a run's energy, but that of the next charge with a weakly bound carrier added. Counted from the valence-band top, the runs put the level (+1/0) at 0.95 eV and the level (0/−2) at 1.01 eV.", "O₂ is taken as no richer than at 1000 K and 1 bar, and all else is at 0 K. With the Fermi level less than 2.04 eV below the conduction-band bottom its energy is below zero, so it would form until it had pushed the Fermi level back.", "The size correction reaches 1.9 eV, so the energy at a charge of −3 is less sure. Only the nearest neighbours are listed, so longer bonds may be left out. HSE06 often makes so wide a gap too narrow, by a few tenths of an eV or, in the widest, by over 2 eV, so levels may lie further from one edge or both than is given, and one just inside the true gap may be missed. The edges' error also passes into the formation energies of charged states, and of those with a shallow or localised carrier.", "Another form of this crystal is 2 meV per atom lower, so this one may be unstable to a distortion that this supercell can't hold."]}, "run_times": {"this_property": ["Our DFT code, r²SCAN single point (4 atoms, 196 k-points): 5 s on 4 vCPUs (AMD EPYC).", "Our DFT code, HSE06 single point with band energies (4 atoms, 81 k-points, bands at 2 k-points): 13 s on 16 vCPUs (AMD EPYC).", "Our DFT code, r²SCAN single point with band energies (4 atoms, 432 k-points, bands at 4 k-points): 6 s on 4 vCPUs (AMD EPYC).", "Our DFT code, r²SCAN DFPT Γ-point phonons, permittivity and Born charges with their ground state (4 atoms, 196 k-points, further k-points of its own for the field's response): 11 s on 4 vCPUs (AMD EPYC 9R45).", "pydefect, finite-size charge corrections, 61 runs: 2 to 4 s each on 4 vCPUs, summing to 2.1 min.", "Its runs, timed or not, include those on the perfect crystal, and any on an element, but not those behind its hull of competing phases."]}}